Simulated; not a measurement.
{"material": "amorphous Ge₅Se₉₅", "family": "infrared chalcogenide glasses", "design": {"base": "Se", "second": "Ge", "second_percent": 5, "third": null, "third_percent": 0, "fourth": null, "fourth_percent": 0}, "nominal_atomic_percent": {"Ge": 5.0, "Se": 95.0}, "method": "A learned potential (a NEP) cooled 6 melts of about 100 atoms (starting temperature 1200 K) at 0.7 K/ps, under 0.3 GPa, and another, PET-MAD, annealed them. r²SCAN+rVV10 then relaxed each glass's atoms and volume at 0 K. The melts were cooled under a load, which was chosen to bring six trial glasses near their measured densities. So fast a quench leaves more disorder than a real glass has, and the composition may really crystallise or unmix. VASP then calculated the cells in r²SCAN+rVV10 at one k-point, without spin. A cell counts as relaxed if no force is over 0.15 eV/Å. A learned potential proposes how the ions follow a strain or a field, and directions in which it slides are pinned. That can leave one cell's modulus a fifth too high. The moduli are Voigt's averages, an upper bound. Neighbours are counted within 0.4 Å of the sum of their covalent radii but not across four-membered rings, and their means are over the atoms. The mean bond length averages each kind of bond's median. The formation energy is from the elements' crystals and molecules, whose runs had their own cutoff and k-meshes, with no correction. The electrons' responses are plain r²SCAN's. The spectrum is of independent electrons on a finer mesh, with the empty bands raised by HSE06's shift. Tauc's line is fitted where α is 100,000 to 400,000 per cm. The index is at 1550 nm, from that spectrum alone. The index leaves out the defects' absorption, below the Tauc gap or under 0.25 eV in r²SCAN. A nearly gapless cell's index can be a fifth from the others'.", "check_against_measurements": {"summary": "Against measurements on chalcogenide films and glasses, this method's mean error, and its root-mean-square error in a change, were: density 3% low and 4% (32 cases, and 1 with no value); Young's modulus 14% low and 20% (32 cases); index 7% high and 11% (18 cases); dielectric constant κ 4% high and 24% (8 cases, and 2 with no value); Tauc gap 22% low and 29% (27 cases). Over amorphous materials of all sorts, they were 1% high and 2% for 50 bond lengths, and 1% high and 13% for 53 coordination numbers. Between like materials the Tauc gap did no better than predicting no change. There were too few cases to judge dielectric constant κ. No formation energy or thermal conductivity was compared.", "properties": {"density": {"bar": "met", "least_change_taken_as_resolved": "10%"}, "Young's modulus": {"bar": "missed, with an error in a change of 20%, against a bar of 13% and 44% for predicting no change", "least_change_taken_as_resolved": "22%"}, "refractive index": {"bar": "missed, with an error in a change of 11%, against a bar of 3.5% and 22% for predicting no change", "least_change_taken_as_resolved": "13%"}, "mean bond length": {"bar": "missed, with an error in a change of 2.7% among films, against a bar of 2% and 22% for predicting no change", "least_change_taken_as_resolved": "4%"}, "mean coordination number": {"bar": "missed, with an error in a change of 13% (15% among films), against a bar of 10% and 69% for predicting no change", "least_change_taken_as_resolved": "17%"}}, "failed": {"Tauc gap, between like materials": "an error in a change of 29%, against a bar of 9% and 24% for predicting no change"}}, "remarks": ["Tauc's line is fitted to the cells' mean r²SCAN spectrum of independent electrons, raised by that much, where α is 100,000 to 400,000 cm⁻¹."], "density_g_per_cm3": {"mean": 4.189, "standard_error": 0.016, "cells": 6}, "youngs_modulus_gpa": {"mean": 11.648, "standard_error": 0.485, "cells": 6}, "refractive_index": {"mean": 2.599, "standard_error": 0.028, "cells": 4}, "static_dielectric_constant": {"mean": 8.285, "standard_error": 0.57, "cells": 4}, "tauc_gap_ev": {"mean": 1.507, "standard_error": 0.064, "cells": 4}, "mean_coordination": {"mean": 2.1, "standard_error": 0.0, "cells": 6}, "mean_bond_length_angstrom": {"mean": 2.362, "standard_error": 0.001, "cells": 6}, "formation_energy_ev_per_atom": {"mean": 0.05, "standard_error": 0.003, "cells": 6}, "reuss_lower_bound_on_youngs_modulus_gpa": 10.262, "neighbours": {"Ge": {"Se": {"number": 4.0, "median_distance_angstrom": 2.391}}, "Se": {"Ge": {"number": 0.211, "median_distance_angstrom": 2.391}, "Se": {"number": 1.789, "median_distance_angstrom": 2.355}}}, "spectrum": {"note": "Near and below the gap it includes the defect states that so fast a quench leaves.", "photon_energy_ev": [0.5, 1.0, 1.5, 2.0, 2.5, 3.0, 3.5, 4.0, 4.5], "epsilon_2": [0.0, 0.0, 0.006, 1.163, 4.386, 6.334, 7.483, 7.757, 6.966]}, "notes_on_the_results": {"remarks": ["HSE06's highest filled and lowest empty levels at Γ, which may be a defect's, lie 1.98, 1.75, 1.76, 1.81 eV apart in the cells. It puts the six levels on each side of the gap 0.62 eV further apart, on average, than r²SCAN does.", "The cells' own indices are 2.553, 2.680, 2.581, 2.582, and those cells' mean density is 4.186 g/cm³."]}, "run_times": ["melt and quench on a learned NEP in LAMMPS, and an anneal on PET-MAD-S 1.6, 6 runs (100 atoms): 659 to 1,454 s each on 4 vCPUs (AMD EPYC, Intel Xeon).", "r²SCAN+rVV10 relaxation in VASP, 6 runs (100 atoms): 532 to 2,334 s each on 16 vCPUs (AMD EPYC, Intel Xeon).", "r²SCAN response to a field in VASP, 4 runs (100 atoms): 1,470 to 2,421 s each on 16 vCPUs (AMD EPYC, Intel Xeon).", "r²SCAN+rVV10 force constants in VASP, 4 runs (100 atoms): 501 to 752 s each on 16 vCPUs (AMD EPYC).", "r²SCAN+rVV10 elastic constants in VASP, 6 runs (100 atoms): 792 to 1,431 s each on 16 vCPUs (AMD EPYC, Intel Xeon).", "HSE06 levels in VASP, 4 runs (100 atoms): 128 to 249 s each on 16 vCPUs (AMD EPYC).", "r²SCAN optical spectrum in VASP, 4 runs (100 atoms): 661 to 989 s each on 16 vCPUs (AMD EPYC)."]}